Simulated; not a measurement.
{"formula": "Ti2MnSi2", "space_group": "P4/mbm", "property": "magnetocrystalline anisotropy and orbital moments", "method": {"name": "r²SCAN with spin–orbit coupling, in the projected form, by second variation, summed by tetrahedra, without the spins' canting", "program": "dft", "known_error": "On 20 ferromagnetic metals in our tests, given their measured structures and orders, it had the measured easy direction for 16 and the anisotropy constant within a factor of two for 10, but another order can reverse its sign. r²SCAN has no unique form for spins that can tilt. On 60 random magnets with small cells, in the DFT code but with smearing, older PAW data and coarser k-meshes, the spin–orbit part in its multicollinear form, which we trust less, differed from the projected form's by a median of 21%, and had the other sign for 6."}, "notes": ["The anisotropy field is 2K/M, the magnetic hardness is √(K/μ₀M²), and the bound on the energy product is for a coercivity as large as that field.", "The anisotropy is for 0 K, and includes the dipolar energy. We haven't tested the orbital moments against measurements.", "The remaining notes are on the crystal's structure and ground state.", "r²SCAN can give a metal moments that are too large, or that the real one lacks, and can choose the wrong order."], "structure": {"cell": {"a": 6.354, "c": 3.592}, "sites": [["Ti", "4g", 0.1711, 0.6711, 0], ["Mn", "2b", 0, 0, 0.5], ["Si", "4h", 0.3695, 0.8695, 0.5]], "relaxed_in": "r²SCAN", "starting_structure": "a calculated one from the Alexandria database"}, "values": {"anisotropy_constant_MJ_per_m3": 0.33, "anisotropy_energy_meV_per_magnetic_atom": 0.15, "easy_axis": "c", "direction_is_clear_of_the_k_point_error": true, "anisotropy_field_T": 2.4, "magnetic_hardness_parameter": 1.85, "bound_on_the_energy_product_kJ_per_m3": 24, "spin_magnetisation_T": 0.35, "orbital_moments_μB": {"spins along c": {"Ti": -0.012, "Mn": 0.011}, "spins along a": {"Ti": -0.009, "Mn": 0.013}}}, "ground_state": {"method": "r²SCAN", "program": "dft", "energy_above_hull_meV_per_atom": 27, "magnetic_order": "ferromagnetic"}, "notes_on_the_results": {"notes": ["Spin–orbit coupling is added to the collinear state by second variation. In r²SCAN the spin moments within atomic spheres are Ti −0.35, Mn 3.15 μB. The magnetic atoms are taken to be those of Mn.", "The easy axis is c. Spins at right angles to it, along a, cost 0.149 meV per magnetic atom more, so K = 0.329 MJ/m³, to within about 0.004 from the k-points and how they are summed.", "In meV per magnetic atom, the energy along a less that along c is made of +0.135 from spin–orbit coupling in second variation with smearing, +0.001 from removing the smearing and +0.013 from the dipolar fields between the atoms (without a sample's shape). Half the change in each element's spin–orbit energy is Ti +0.009, Mn +0.124, Si +0.001. That splits what two elements cause together equally between them, and would add up to the first part if second order were exact.", "Orbital moments are means over a site's atoms, projected on orthogonalised (Löwdin) atomic orbitals, in second variation, and positive where parallel to the atom's spin.", "The dipolar part is summed over the spin density of the run without spin–orbit coupling. It leaves out each atom's field on itself, taking an atom to be all the points that lie nearest to it. With touching spheres as the atoms, it would be +0.014 meV per magnetic atom, in place of +0.013.", "In its projected form, r²SCAN sees the spin density only along the direction that is being tested, so a tilt of the spins away from that direction has no exchange field. Symmetry lets the spins cant when they lie along some of these directions. The projected form leaves out the energy of that canting, which can exceed the whole anisotropy, and reverse its sign.", "The finest k-mesh has 2,592 points. The directions' energies are summed on it by tetrahedra, which have no smearing but converge more slowly with the k-mesh. The density, the spin and orbital moments and the elements' shares have a Gaussian smearing of 0.1 eV. The PAW data and the cutoff, of 528 eV, are the defaults of the DFT code."]}, "run_times": {"this_property": ["r²SCAN single point (10 atoms, 324 k-points, spin-polarised): 38 s on 4 vCPUs (Intel Xeon).", "NumPy and SciPy, dipolar sum over the spin density: 9 s on 4 vCPUs (Intel Xeon).", "r²SCAN single point with force-theorem magnetic anisotropy, continued from the converged state (10 atoms, 324 k-points, 2,592-point k-mesh for the non-self-consistent bands, spin-polarised): 4.6 min on 4 vCPUs (Intel Xeon).", "Together these used 22 vCPU-minutes."]}}